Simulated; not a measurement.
{"formula": "YAu2In", "space_group": "Fm-3m", "property": "phonon spectrum", "method": {"name": "harmonic phonons by finite displacements in r²SCAN", "program": "The DFT code for the forces and phonopy 4.13 for the interpolation, with our own scripts for the force constants and sums", "known_error": "In our tests on crystals that r²SCAN makes metals without moments, the entropy at 298 K was typically 2% from the measured one and at worst 13% too low (13 crystals), the highest optical frequency at Γ, without any longitudinal shift, typically 4% and at worst 14% (14), and the zone's boundary wasn't tested."}, "notes": ["The force constants are from frozen waves at 6 distinct wavevectors, on a superlattice that is at least 13 Å across. The softest waves were calculated again with more k-points.", "The electrons are smeared by 0.15 eV, which weakens any anomaly that comes from the Fermi surface.", "The sums over the modes are given whether or not the crystal survives to each temperature, and leave out anharmonicity, thermal expansion and the electrons' part.", "The k-points can move a metal's low modes far: in our tests a denser mesh raised one by half in one metal, and made a large imaginary one real in another.", "An instability that the Fermi surface causes between the calculated wavevectors could be missed, as could a weak one to a uniform strain.", "The Debye temperature is that of a Debye spectrum with the same mean frequency, and can lie far from the usual one, which rests on the sound waves.", "The dispersion's lines are in the reciprocal axes of the conventional cell, and run from Γ up to the wave that doubles the primitive cell. A point with * is interpolated, which is least sure for the lowest branches, and can make a real mode imaginary.", "The values leave out spin–orbit coupling."], "structure": {"cell": {"a": 6.951}, "sites": [["Y", "4a", 0, 0, 0], ["Au", "8c", 0.25, 0.25, 0.25], ["In", "4b", 0.5, 0.5, 0.5]], "relaxed_in": "r²SCAN", "starting_structure": "a measured one from the Crystallography Open Database"}, "values": {"has_imaginary_modes": false, "highest_frequency_cm-1": 163, "optical_frequencies_at_gamma_cm-1": [65, 65, 65, 96, 96, 96, 147, 147, 147], "frequencies_at_zone_boundary_cm-1": {"X": [17, 17, 46, 61, 61, 75, 86, 95, 95, 160, 163, 163], "L": [39, 39, 52, 54, 56, 56, 105, 105, 107, 152, 152, 155]}, "dispersion_cm-1": {"(ζ, 0, 0)": {"ζ = 0": [0, 0, 0, 65, 65, 65, 96, 96, 96, 147, 147, 147], "ζ = 1/4*": [18, 18, 37, 60, 60, 66, 97, 97, 99, 146, 151, 151], "ζ = 1/2": [27, 27, 54, 54, 61, 63, 96, 98, 98, 149, 158, 158], "ζ = 3/4*": [21, 21, 53, 57, 57, 72, 89, 97, 97, 157, 162, 162], "ζ = 1": [17, 17, 46, 61, 61, 75, 86, 95, 95, 160, 163, 163]}, "(ζ, ζ, 0)": {"ζ = 0": [0, 0, 0, 65, 65, 65, 96, 96, 96, 147, 147, 147], "ζ = 1/4*": [22, 26, 46, 57, 58, 67, 97, 100, 100, 148, 149, 153], "ζ = 1/2": [29, 35, 37, 55, 67, 69, 93, 104, 107, 151, 154, 158], "ζ = 3/4*": [23, 38, 43, 55, 59, 62, 88, 99, 105, 158, 160, 160], "ζ = 1": [17, 17, 46, 61, 61, 75, 86, 95, 95, 160, 163, 163]}, "(ζ, ζ, ζ)": {"ζ = 0": [0, 0, 0, 65, 65, 65, 96, 96, 96, 147, 147, 147], "ζ = 1/8*": [15, 15, 33, 60, 64, 64, 97, 98, 98, 148, 148, 149], "ζ = 1/4*": [27, 27, 45, 62, 62, 62, 100, 101, 101, 151, 151, 151], "ζ = 3/8*": [35, 35, 43, 58, 58, 65, 104, 104, 104, 152, 152, 153], "ζ = 1/2": [39, 39, 52, 54, 56, 56, 105, 105, 107, 152, 152, 155]}}, "density_of_states": {"bin_width_cm-1": 10, "percent_of_modes": [0, 1, 7, 10, 7, 14, 12, 0, 2, 12, 11, 1, 0, 0, 2, 20, 3]}, "mean_frequency_cm-1": 88, "mean_frequency_by_element_cm-1": {"Y": 139, "Au": 57, "In": 97}, "debye_temperature_of_the_mean_frequency_K": 168, "widest_gap_cm-1": 34, "branch_groups": [{"branches": 6, "range_cm-1": [0, 75], "kinetic_energy_percent": {"Au": 88}}, {"branches": 3, "range_cm-1": [86, 112], "kinetic_energy_percent": {"In": 80, "Au": 13}}, {"branches": 3, "range_cm-1": [146, 163], "kinetic_energy_percent": {"Y": 83, "Au": 10}}], "zero_point_energy_meV_per_atom": 16.3, "vibrational_free_energy_meV_per_atom": {"50 K": 14, "100 K": 4, "200 K": -31, "298 K": -78, "600 K": -266, "1000 K": -576}, "vibrational_entropy_J_per_K_mol_atoms": {"50 K": 12.1, "100 K": 25.0, "200 K": 40.9, "298 K": 50.6, "600 K": 67.8, "1000 K": 80.5}, "isochoric_heat_capacity_J_per_K_mol_atoms": {"50 K": 15.3, "100 K": 21.4, "200 K": 23.9, "298 K": 24.5, "600 K": 24.8, "1000 K": 24.9}, "isochoric_specific_heat_at_298_K_J_per_g_K": 0.164, "mean_on_site_force_constant_N_per_m": {"Y": 109, "Au": 48, "In": 68}, "rms_displacement_along_one_axis_at_298_K_Å": {"Y": 0.112, "Au": 0.142, "In": 0.105}, "rms_displacement_along_one_axis_at_0_K_Å": {"Y": 0.042, "Au": 0.043, "In": 0.041}}, "ground_state": {"method": "r²SCAN", "program": "dft", "energy_above_hull_meV_per_atom": 0, "magnetic_order": "none"}, "notes_on_the_results": {"notes": ["The zone's boundary is listed only where a wave doubles the cell. The softest mode there has 84% of its kinetic energy on Au and 11% on Y, and moves the atoms mostly across the wavevector. Au moves furthest."]}, "run_times": {"this_property": ["r²SCAN single point, 2 runs (4 atoms): 10 s (12×12×12 k-mesh) and 15 s (16×16×16 k-mesh) on 4 vCPUs (AMD EPYC).", "r²SCAN single point, 13 runs: from 24 s (4 atoms, 12×12×12 k-mesh) to 85 s (16 atoms, 432 k-points) on 16 vCPUs (AMD EPYC), summing to 12 min.", "phonopy, phonon spectrum and thermal properties from given force constants (4 atoms): 2 s on 4 vCPUs (AMD EPYC).", "phonopy, phonon density of states from given force constants (4 atoms): 2 s on 4 vCPUs (AMD EPYC).", "phonopy, phonon dispersion from given force constants (4 atoms): 2 s on 4 vCPUs (AMD EPYC).", "Together these used 3.2 vCPU-hours."]}}